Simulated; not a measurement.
{"formula": "Ta2WRh9", "space_group": "P4/mmm", "property": "Bader charges", "method": {"name": "r²SCAN, with Bader's analysis of the density", "program": "our DFT code", "known_error": "In our tests on over 100 crystals, our DFT code's and VASP's mean charges of an element differed by 0.01 e in the median, and by about 0.3 e at most, in perchlorates, where our DFT code's match a calculation with all the electrons."}, "notes": ["Sites are numbered by element in the order of the structure's list, and are given only where an element's atoms differ by 0.05 e or more.", "A Bader charge is not an oxidation state: in a salt it's usually smaller, and in an alloy it also counts how the atoms share the space.", "Our own script averages the atoms' charges, and gives any maximum of the density on a bond between two like atoms of a non-metal or metalloid to those atoms.", "Electrons between the atoms, as in an electride, count as an atom's unless the density has a maximum there.", "The values leave out spin–orbit coupling."], "values": {"mean_charges_e": {"Ta": 1.59, "W": 1.13, "Rh": -0.48}, "charges_of_unlike_sites_e": {"Rh1": -0.35, "Rh2": -0.54, "Rh3": -0.55, "Rh4": -0.45}, "mean_basin_volumes_Å3": {"Ta": 12.2, "W": 13.1, "Rh": 14.9}}, "structure": {"cell": {"a": 3.853, "c": 11.568}, "sites": [["Ta", "2g", 0, 0, 0.3345], ["W", "1a", 0, 0, 0], ["Rh", "1c", 0.5, 0.5, 0], ["Rh", "2e", 0, 0.5, 0.5], ["Rh", "2h", 0.5, 0.5, 0.3316], ["Rh", "4i", 0, 0.5, 0.1625]], "relaxed_in": "r²SCAN", "starting_structure": "a calculated one from the Alexandria database"}, "ground_state": {"method": "r²SCAN", "program": "our DFT code", "energy_above_hull_meV_per_atom": 7, "magnetic_order": "none"}, "run_times": {"this_property": ["Our DFT code, r²SCAN single point with Bader charges (12 atoms, 486 k-points): 37 s on 4 vCPUs (AMD EPYC)."]}}